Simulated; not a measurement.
{"fragment": "MoO2", "formula": "MoO2", "covered_by": "Si*, 19 in the cell, or 16.9 a nm²", "face": "Mo(110)", "about": "Part of a network of reactions for the thermal atomic layer deposition of Mo on itself. The slab was cut from the crystal at rev-vdW-DF2's lattice (a = 3.149 Å), and is 6.7 Å thick, with its lowest 50% of atoms held. In rev-vdW-DF2's tests of this slab with Cl, CO and an adatom, a finer k-mesh than the energies' moved an energy of adsorption by up to 0.03 eV (1.5%), a wider cell (where the site was the same) by 0.02 eV (0.8%), and more held layers by 0.02 eV (0.9%), where the percentages are of those energies' mean size. ", "method": "Plane-wave PAW DFT in our DFT code. rev-vdW-DF2 made the structures and vibrations, from starts that learned potentials proposed, and r²SCAN+rVV10, optB88-vdW and RPBE are single points on those structures. optB88-vdW is close kin to rev-vdW-DF2, so their agreement shows little. RPBE has no dispersion, so it binds large fragments too weakly, to the slab and to each other. A star marks what is adsorbed. Energies are electronic, with no zero-point energy unless they say so. PET-MAD ran with D3 dispersion. The slab is Mo64, with its lowest 32 atoms held, in a cell of 1.12 nm² by 25 Å, with a dipole correction. Its k-mesh is 2×2 shifted for structures and 3×3 for energies, which are extrapolated from a Gaussian smearing of 0.2 eV. Each energy had a search for lower electronic states. rev-vdW-DF2's also tested for a magnet, and the other methods have spin only where it found one. In a bond or a structure the slab's atoms are marked (s) and the layer's (l), and z is from the slab's highest atom under the layer alone. Atoms count as bonded within 1.22 times the sum of their covalent radii plus 0.1 Å, and hollows of different stacking aren't told apart. Wavenumbers are with the slab held still, so by the reduced mass the stretch of a bond to one of its atoms is too low, by up to about half where that atom is much the lighter. The layer is held still too, so the stretch of a heavy atom's bond to one of its light atoms can be several times too low. The layer serves as the surface. Its atoms stay near their places in the lowest arrangement found in which all touch the slab, and none of the slab's moves by over about 1.8 Å. Each energy is taken against that layer alone. Whatever the equation names is added to the whole layer. Whether such a layer would form, or last at a process's temperature, isn't tested here.", "the_layer_alone_in_rev-vdW-DF2": {"copies_by_their_bonds": {"Si to 3 Mo": 14, "no bond to the slab": 2, "Si to 4 Mo": 2, "Si to 1 Mo": 1}, "contacts_of_bonding_length_between_copies": {"Si–Si": 34}}, "known_errors": ["Against 9 binding energies of H, O and small molecules on Ru, Rh and Ir, derived from measurements, the mean absolute error was 0.33 eV (29% of the mean size) in rev-vdW-DF2, 0.49 (43%) in r²SCAN+rVV10, 0.33 (29%) in optB88-vdW and 0.29 (25%) in RPBE. In rev-vdW-DF2, all of them were too strong. RPBE's error is mostly that of NH₃ and two alkanes, which it binds too weakly or not at all. In rev-vdW-DF2, 7 differences between them of over 0.2 eV (0.61 on average) were 25% off, and 100% had the right sign. So rev-vdW-DF2 missed our pass mark (0.2 eV and 25%, with differences under 50% off and 85% right in sign). Trends between faces are barely tested. No measured case had a halogen, a precursor or a large ligand, or was on Mo or a compound.", "In all 26 whole reactions that were checked against tabulated enthalpies (of metal halides, carbonyls and RuO₄), all four methods put the way from the gaseous precursor to the film too far uphill, by a mean 1.6 to 1.9 eV a molecule (47% to 57% of the mean size). Their spread doesn't show this error, and how it's shared among the steps is unknown.", "That check is of clean faces. Among spectators only two values were checked, water's binding among O on Ru and CO's barrier to burning among O on Rh (with 0.44 of a layer, against the measured 0.5), and the mean absolute error was 0.18 eV (20% of the mean size) in rev-vdW-DF2, 0.33 (37%) in r²SCAN+rVV10, 0.18 (21%) in optB88-vdW and 0.27 (30%) in RPBE. These are too few for a pass.", "A lower arrangement may exist. A fragment that is no step's reactant has seldom had such a start.", "Of 161 random states and tops on covered faces, a search twice as long from another seed found one lower by over 0.1 eV for 29 (18%), by 1.12 eV at most, and only a higher one for 25. It found one for 1 of the 2 that had none.", "In 14 random cases with no spin in the narrower cells, VASP's r²SCAN+rVV10 gave the saddles' heights over their two ends within 0.008 eV of this program's on average (1.0% of their mean size), and 0.04 eV at worst."], "search": "The learned potential PET-MAD relaxed 112 starts, and then 64 changes to the lowest. Another learned potential relaxed the lowest again, with more starts. DFT relaxed 3 of the proposed structures.", "reaction": "MoO2(g) → MoO2*", "its_energy_eV": {"covered": {"rev-vdW-DF2": -4.83, "r²SCAN+rVV10": -4.98, "optB88-vdW": -4.76, "RPBE": -3.85, "range": "1.13 eV, 25% of their mean size (0.22 eV without RPBE)", "signs": "agree"}, "clean": {"rev-vdW-DF2": -6.36, "r²SCAN+rVV10": -6.63, "optB88-vdW": -6.28, "RPBE": -4.81}}, "rise_from_the_clean_face_eV": {"rev-vdW-DF2": 1.53, "r²SCAN+rVV10": 1.65, "optB88-vdW": 1.52, "RPBE": 0.96, "range": "0.69 eV, 49% of their mean size (0.13 eV without RPBE)", "signs": "agree"}, "in_rev-vdW-DF2": {"bonded": "Mo to 4 Si; O to 1 Si", "bonded_on_the_clean_face": "Mo to 4 Mo; O to 3 Mo (×2)", "bonds_to_the_slab_Å": {"Mo1–Si(l)": [2.5, 2.51, 2.51, 2.99], "O3–Si(l)": [1.63]}, "own_bonds_Å": {"Mo1–O2": 1.69, "Mo1–O3": 2.04}, "bader_charge_e": -0.83, "bader_charges_e": {"Mo1": 1.34, "O2": -0.78, "O3": -1.39}, "work_function_eV": {"the_layer_alone": 4.85, "with_it": 5.27}, "moment_of_the_cell_μB": 0.26, "structure_Å": "Mo1 0.00 0.00 3.45; O2 0.56 -0.39 5.00; O3 -1.65 1.17 3.20; Si(l) -1.21 -1.47 1.82; Si(l) 1.57 -1.11 1.86; Si(l) -1.92 1.36 1.60; Si(l) 0.98 1.63 1.82"}, "doubts": ["Some of these results are doubtful; see the notes after them."], "notes_on_the_results": {"doubts": ["In rev-vdW-DF2 1 of 5 starts of MoO2* on the clean face didn't stay as they were. The lowest of those became MoO* + O*, 0.16 eV above the given state, which may be short-lived."]}, "run_times": ["a search for a fragment's layers with the learned potential PET-MAD (89 atoms): 1,412 s on 16 vCPUs (AMD EPYC).", "anneals by molecular dynamics, and relaxations with a learned potential, and not DFT (83 atoms): 107 s on one shared H100.", "relaxations with a learned potential, and not DFT, 2 runs (83 to 86 atoms): 2 to 33 s each on one shared H100.", "rev-vdW-DF2 relaxation of a slab in our DFT code, 8 runs (83 to 86 atoms): 49 to 333 s each on 16 vCPUs (AMD EPYC).", "rev-vdW-DF2 single point on a slab in our DFT code, with a search for lower electronic states, 4 runs (83 to 86 atoms): 28 to 1,250 s each on 16 vCPUs (AMD EPYC, Intel Xeon).", "a search for a fragment's poses with the learned potential PET-MAD (86 atoms): 454 s on 16 vCPUs (AMD EPYC).", "r²SCAN+rVV10 single point on a slab in our DFT code, with a search for lower electronic states, 2 runs (83 to 86 atoms): 182 to 408 s each on 16 vCPUs (AMD EPYC).", "optB88-vdW single point on a slab in our DFT code, with a search for lower electronic states, 2 runs (83 to 86 atoms): 69 to 699 s each on 16 vCPUs (AMD EPYC, Intel Xeon).", "RPBE single point on a slab in our DFT code, with a search for lower electronic states, 2 runs (83 to 86 atoms): 54 to 686 s each on 16 vCPUs (Intel Xeon).", "rev-vdW-DF2 force constants of an adsorbate by finite differences in our DFT code (86 atoms): 2,009 s on 16 vCPUs (Intel Xeon)."]}